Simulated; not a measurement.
{"formula": "Mg2GeO4", "space_group": "Imma", "property": "point defect", "of": {"defect": "Ge vacancy"}, "method": {"name": "r²SCAN supercell at one k-point, searched from several starting structures in PBEsol, corrected for its size, and set against HSE06's band edges", "program": "VASP 6.6.1, with our DFT code for the band edges and the permittivity, and pydefect 0.10.1 for the correction"}, "notes": ["Charges from +4 to −4 were calculated, in a supercell of 84 atoms whose images lie 10.2 Å apart. There, at one mean-value k-point, away from Γ, VASP relaxed 70 defect structures with PBEsol, and then, with r²SCAN, the best at each charge that the defect held. A relaxation stops, often at its first step in the second functional, once it is predicted to gain under 4 meV more in the first or 8 meV in the second, and that gain is counted. One that runs out of steps may have up to 50 meV left. The size correction (after Kumagai and Oba) uses a static permittivity of 7.1 to 12.8 by axis.", "At a charge of −2 or above, the vacancy's holes can bond the anions around it in many ways. So further starting structures brought those anions together, or moved one towards the empty site. The most promising new structures, if any, were also relaxed in r²SCAN, and count where it finds them clearly lower. A still lower one isn't ruled out.", "Each charge's spin was chosen at a k-point that splits degenerate levels, and in PBEsol unless another came close there, so a higher one may be the true one. Only the nearest neighbours are listed, so longer bonds may be left out.", "The remaining notes are on the crystal's structure and ground state.", "The gap in r²SCAN is typically 20 to 30% too narrow, by our tests."], "caution": "Some of these results are doubtful; see the notes after them.", "values": {"stable_charges": null, "transition_levels": null, "formation_energy_with_fermi_level_at_valence_band_top_eV": null, "formation_energy_with_fermi_level_in_mid_gap_eV": null}, "structure": {"cell": {"a": 5.891, "b": 5.871, "c": 8.355}, "sites": [["Mg", "4c", 0.25, 0.25, 0.25], ["Mg", "4e", 0, 0.25, 0.6396], ["Ge", "4a", 0, 0, 0], ["O", "8h", 0, 0.0141, 0.2208], ["O", "8i", 0.2221, 0.25, 0.0007]], "relaxed_in": "r²SCAN", "starting_structure": "a guess, made by putting other elements into another crystal's structure, and relaxing or resizing it with learned potentials"}, "ground_state": {"method": "r²SCAN", "program": "our DFT code", "energy_above_hull_meV_per_atom": 52, "magnetic_order": "none"}, "notes_on_the_results": {"notes": ["The band edges are HSE06's, by our DFT code, 4.9 eV apart. Aligned by the mean electrostatic potential, HSE06's valence-band top lies 0.87 eV below r²SCAN's, and its conduction-band bottom 0.27 eV above r²SCAN's, whose gap is 3.78 eV with the supercell's settings. Unless it is said below, a deep level stays put while those edges move, so its depth changes by that edge's shift.", "The defect's levels aren't settled, since at a charge of −3 a run didn't finish or didn't settle.", "The study goes on without counting those runs of the defect, so none of the numbers below is settled. As the Fermi level rises through the gap, the defect's charge goes from +2 to +1, then 0, then −1, then −2, then −3, then −4. (+2/+1) lies 0.35 eV above the valence-band top and 4.58 eV below the conduction-band bottom. (+1/0) lies 1.50 eV above the valence-band top and 3.42 eV below the conduction-band bottom. (0/−1) lies 1.62 eV above the valence-band top and 3.30 eV below the conduction-band bottom. (−1/−2) lies 1.92 eV above the valence-band top and 3.00 eV below the conduction-band bottom. (−2/−3) isn't settled: it comes out 2.63 eV above the valence-band top and 2.30 eV below the conduction-band bottom, but would move towards the trapped hole's level by as much as that one is too deep. The crossing (−2/−4) doesn't depend on that, and lies 3.47 eV above the valence-band top. (−3/−4) lies 4.31 eV above the valence-band top and 0.62 eV below the conduction-band bottom: its hole traps itself on a single O (one with 3 Mg neighbours). That comes from the closed shell's own orbital, counted from the band edge, which avoids the self-interaction that spreads such a carrier. This level moves with that edge, so HSE06's shift is no part of its depth.", "At a charge of −4, its 6 nearest O (at first 1.85 to 1.97 Å away) move by 0.3 to 0.6 Å outwards. At a charge of −2, with two unpaired electrons and 80% of the atoms' spin on two O, its 6 nearest O (at first 1.85 to 1.97 Å away) move about 0.3 Å outwards. At a charge of −1, with three unpaired electrons and 53% of the atoms' spin on two O, its 6 nearest O (at first 1.85 to 1.97 Å away) move about 0.25 Å outwards. At a charge of 0, with two unpaired electrons and 84% of the atoms' spin on three O, its 6 nearest O (at first 1.85 to 1.97 Å away) move by up to 0.4 Å outwards and 0.3 Å inwards, and two O have formed a bond of 1.35 Å. At a charge of +1, with one unpaired electron and 74% of the atoms' spin on one O, one O atom nearby moves 1.7 Å, into the empty site, and then has 2 O at 1.44 to 1.48 Å. At a charge of −3 the defect has the trapped hole. 87% of its orbital is on one O. The O's 3 bonds to Mg, of 1.82 to 1.90 Å, lengthen by 0.11 Å. The O moves 0.23 Å out of the plane of those three.", "Formation energy, not settled: 6.29 eV with the Fermi level in mid-gap (5.82 eV at the valence-band top and −1.55 eV at the conduction-band bottom), under the conditions of growth that favour the defect most, with a chemical potential, counted from the element at 0 K, of −3.46 eV for Ge, in equilibrium with O₂ gas at 1000 K and 1 bar, solid MgGeO₃ from the Materials Project and solid Mg₁₄Ge₅O₂₄ from the Materials Project. Under the conditions that favour it least, it costs 3.46 eV more. Where the energy is below zero, the defect would form until it had moved the Fermi level. These energies put the crystal 34 meV per atom above its competing phases of other formulas, so it is taken as level with them, which narrows the chemical potentials' range or fixes them.", "At a charge of −1 the defect can capture an electron from the conduction-band bottom, which frees 3.00 eV. Its luminescence isn't settled, since its levels aren't, so these numbers are only for information. The atoms then move, by 0.9 amu^½ Å in mass-weighted distance, and give 0.69 eV to phonons, so the emission peaks at 2.31 eV. Of that relaxation, 0.43 eV is the correction for the cell's size, mostly for the ions' polarisation beyond it. The motion and its forces are only those within the cell. By the forces that set off that motion, the phonons' mean energy is 65 meV, and so the Huang–Rhys factor is 11. That makes the band 0.50 eV wide at half its height in the cold, and 0.54 eV at 300 K. The two states' parabolas cross 1.9 eV up, which is the classical barrier to capture without light. Any error in HSE06's gap passes into these energies.", "The remaining notes are on the crystal's structure and ground state.", "The crystal lies 52 meV per atom above another structure of this formula, a measured one (COD 9010486) in space group Fd-3m."], "on_the_method": {"known_error": "This sort of defect wasn't checked systematically, but donors' levels deeper than 0.1 eV were 0.4 eV from measured ones on average, and anion vacancies' 0.6 eV; formation energies were 0.5 eV off for Schottky and Frenkel pairs, nearly all in halides, and a like calculation of neutral oxygen vacancies was 0.8 eV off."}}, "run_times": {"this_property": ["Our DFT code, r²SCAN single point (14 atoms, 72 k-points): 4 s on 4 vCPUs (AMD EPYC).", "Our DFT code, HSE06 single point with band energies (14 atoms, 48 k-points, bands at 2 k-points): 36 s on 16 vCPUs (AMD EPYC).", "Our DFT code, r²SCAN single point with band energies (14 atoms, 5×5×5 k-mesh, bands at 4 k-points): 5 s on 4 vCPUs (AMD EPYC).", "Our DFT code, r²SCAN DFPT Γ-point phonons, permittivity and Born charges with their ground state (14 atoms, 72 k-points, further k-points of its own for the field's response): 20 s on 16 vCPUs (AMD EPYC).", "pydefect, finite-size charge corrections, 74 runs: 2 to 4 s each on 4 vCPUs, summing to 2.7 min.", "Its runs, timed or not, include those on the perfect crystal, and any on an element, but not those behind its hull of competing phases."]}}